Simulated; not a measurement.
{"material": "amorphous Zr₅₃Sr₄₇ oxynitride with 17% N", "nominal_atomic_percent": {"N": 9.95, "O": 48.56, "Sr": 19.5, "Zr": 21.99}, "how_its_cells_were_made": "The learned potential PET-MAD-S 1.6 cooled 6 melts of about 100 atoms (starting temperature 4100 to 4500 K) at 90 to 99 K/ps, with its pressure corrected to DFT's, to 45% of their starting temperature, and then to 300 K in a few ps. VASP, in r²SCAN+rVV10 without spin, then relaxed each glass's atoms and volume at 0 K. Springs kept the hot anions from pairing. So fast a quench leaves more disorder than a real glass has, and the composition may really crystallise or unmix.", "cell": "Number 2 of 6. One cell's values scatter about the glass's.", "atoms_in_the_cell": {"N": 10, "O": 48, "Sr": 19, "Zr": 22}, "structure": {"method": "A learned potential's quench, last relaxed in r²SCAN+rVV10 by our DFT code.", "cubic_cell_side_angstrom": 11.699, "positions_angstrom": {"N": [[1.8, 4.82, 2.72], [1.05, 0.28, 8.8], [3.17, 0.38, 10.92], [7.88, 7.21, 0.93], [3.0, 7.01, 8.46], [0.27, 9.25, 10.05], [6.89, 9.2, 2.77], [4.93, 7.89, 1.15], [3.03, 9.38, 10.47], [5.07, 11.41, 8.36]], "O": [[10.23, 2.64, 9.63], [5.71, 2.77, 6.69], [10.71, 1.61, 6.94], [8.52, 8.43, 7.43], [10.4, 3.7, 4.13], [0.47, 10.6, 0.85], [4.27, 3.67, 4.18], [3.11, 4.18, 9.54], [5.32, 6.0, 10.08], [6.28, 4.95, 1.81], [9.44, 8.21, 10.33], [2.41, 6.55, 11.34], [10.71, 8.34, 0.99], [2.23, 0.96, 6.16], [9.73, 10.68, 8.76], [8.72, 5.42, 10.35], [0.42, 1.89, 2.03], [10.38, 6.59, 8.18], [10.98, 6.8, 4.72], [5.7, 0.52, 3.25], [1.69, 3.26, 11.56], [8.52, 10.36, 0.31], [7.88, 6.51, 3.86], [5.6, 2.45, 10.29], [2.36, 10.06, 2.77], [0.31, 8.66, 7.32], [2.62, 1.24, 3.06], [8.92, 4.36, 7.48], [4.01, 2.55, 0.99], [11.21, 5.24, 11.1], [10.37, 5.77, 2.01], [5.13, 9.99, 5.14], [2.8, 9.8, 7.28], [8.17, 2.72, 0.89], [2.49, 7.29, 4.93], [0.53, 4.67, 8.68], [11.66, 11.22, 4.05], [5.91, 11.06, 0.08], [1.17, 4.48, 5.3], [7.14, 3.71, 4.6], [5.86, 8.8, 10.27], [5.95, 5.97, 7.16], [3.59, 1.93, 8.51], [7.88, 11.55, 5.42], [3.6, 4.81, 6.51], [10.9, 0.24, 10.89], [7.67, 1.22, 8.52], [4.97, 6.29, 4.28]], "Sr": [[4.08, 8.58, 3.38], [8.57, 4.32, 2.76], [7.56, 10.63, 7.58], [10.67, 2.73, 0.28], [8.84, 6.32, 6.12], [4.22, 1.37, 4.98], [1.4, 8.3, 0.95], [4.49, 8.04, 6.44], [1.82, 3.17, 7.4], [1.23, 9.55, 5.3], [9.45, 8.12, 3.09], [4.13, 11.61, 1.59], [0.1, 1.87, 4.89], [0.73, 6.33, 6.8], [7.38, 7.13, 9.2], [6.8, 4.38, 11.29], [5.96, 2.75, 2.46], [8.43, 2.31, 6.26], [7.84, 0.85, 11.1]], "Zr": [[10.7, 0.81, 8.75], [10.31, 8.64, 8.46], [1.41, 5.04, 10.51], [11.54, 5.2, 3.64], [10.1, 4.64, 9.01], [1.02, 11.6, 2.52], [3.54, 2.39, 10.67], [2.83, 0.12, 7.83], [5.66, 4.57, 5.53], [4.25, 7.54, 10.99], [6.41, 6.73, 2.52], [1.9, 8.73, 8.77], [4.23, 5.46, 8.39], [10.36, 9.89, 11.35], [2.18, 2.97, 1.92], [1.31, 11.13, 10.66], [6.65, 10.73, 4.13], [5.74, 1.7, 8.4], [6.89, 9.14, 0.72], [9.69, 6.67, 0.13], [2.92, 5.29, 4.44], [4.72, 10.61, 10.22]]}}, "density": {"method": "The volume that VASP's r²SCAN+rVV10 gave after the learned potential's quench.", "known_error": "It was 4% from the measured density (root mean square) in 45 oxide glasses and dense films.", "g_per_cm3": 4.75}, "thermal_conductivity": {"method": "Calculated by the harmonic theory of Allen and Feldman, in r²SCAN+rVV10 without spin, by our plane-wave PAW DFT code. That relaxed the cell's atoms again at its volume, to 0.003 eV/Å, and found its force constants by perturbation theory, at 500 eV and Γ. They were interpolated to 4×4×4 wavevectors, with the long-ranged forces of the Born charges. A mode's diffusivity sums its couplings to the others by the heat flux, and we gave that sum's delta function a Gaussian's standard deviation of 0.94 meV, which is four spacings of the lower half of the modes. The modes have Bose–Einstein statistics, and the structure is frozen at every temperature. Anharmonicity, the long free paths of sound waves, any electrons' heat and a film's interfaces are left out.", "known_error": "It usually reads low, and it failed its check on films. For about 55 bulk oxide glasses at room temperature, it gave a median 0.8 of the measured value, and 0.65 to 1.1 for eight in ten. About a quarter of those were measured as diffusivities, which we multiplied by our own heat capacities. For 19 oxide and nitride films the median was 0.8 too, but that range was 0.5 to 1.6, and it predicted the changes between one laboratory's films no better than assuming none. In–Zn and In–Ga–Zn oxides read 0.45 to 0.75, and no oxide of Hf or Zr could be checked. Other temperatures are nearly unchecked, and the cold values can be much lower still, as Si₃N₄'s was at 100 K.", "cautions": ["Some of these results are doubtful; see the notes after them."], "at_300_k_w_per_m_k": 0.745, "along_x_y_and_z_at_300_k_w_per_m_k": [0.731, 0.769, 0.735], "by_temperature_w_per_m_k": {"100 K": 0.418, "150 K": 0.552, "200 K": 0.642, "250 K": 0.703, "300 K": 0.745, "400 K": 0.795, "500 K": 0.822, "600 K": 0.838}, "notes_on_the_results": {"cautions": ["In this cell, some interpolated modes away from Γ are imaginary, and are left out."]}}, "dielectric_response": {"method": "Perturbation theory in r²SCAN+rVV10 by our DFT code, on a shifted 2×2×2 mesh, with the ions' part from the harmonic modes at Γ. One soft mode can dominate that part in a cell.", "known_error": "These weren't themselves checked against measurements. In 356 oxide cells both constants were a median 2% above those of a method in VASP, whose static constant erred by about 25% against measured oxides. That one was 1.6 to 1.8 times too high for five of nine films with much La or Zr, and only 0.4 to 0.6 of the four highest measured constants, those of Nb₂O₅, SrTa₂O₆, LaLuO₃ and a bismuth borate.", "electronic_dielectric_constant": 4.13, "static_dielectric_constant": 17.0, "mean_born_charges_e": {"N": -2.99, "O": -2.42, "Sr": 2.52, "Zr": 4.46}}, "run_times": ["r²SCAN+rVV10 relaxation, perturbation theory with a field and Allen–Feldman sums in our DFT code (99 atoms): 567 s on 16 vCPUs (AMD EPYC)."]}